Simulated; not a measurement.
{"formula": "Tl2TiO3", "space_group": "Pnma", "property": "lattice thermal conductivity", "of": {"temperature_K": 600}, "method": {"name": "the phonons' Boltzmann equation with three-phonon, four-phonon and isotope scattering, and wave-like tunnelling between branches, on forces from r²SCAN", "program": "The DFT code, phono3py 4.13 and FourPhonon 1.3, with our own scripts for the force constants", "known_error": "In our tests near 300 K, some in PBEsol, crystals that were too anharmonic for this method or had imaginary modes came out at 0.3 to 4 times the measured value."}, "notes": ["The crystal is taken as perfectly ordered, and any mixing of its elements on one kind of site, as in a solid solution, would usually lower the conductivity, and greatly if their masses differ widely.", "An element's sites are numbered in the order in which the structure lists them.", "Wavevectors q are in the reciprocal axes of the conventional cell.", "The vibrations are calculated without spin–orbit coupling, which can shift them with such heavy atoms.", "The remaining notes are on the crystal's structure and ground state.", "The gap in r²SCAN is typically 20 to 30% too narrow, by our tests.", "With spin–orbit coupling a gap in r²SCAN is usually too narrow, so it needn't be nearer the real one than the gap without."], "caution": "Some of these results are doubtful; see the notes after them.", "values": {"conductivity_W_per_m_K": null}, "structure": {"cell": {"a": 12.559, "b": 3.793, "c": 9.744}, "sites": [["Tl", "4c", 0.1019, 0.25, 0.1393], ["Tl", "4c", 0.1538, 0.25, 0.7628], ["Ti", "4c", 0.4037, 0.25, 0.9645], ["O", "4c", 0.0546, 0.25, 0.4617], ["O", "4c", 0.3036, 0.25, 0.0937], ["O", "4c", 0.3448, 0.25, 0.7938]], "relaxed_in": "r²SCAN", "starting_structure": "a calculated one from the Materials Project"}, "ground_state": {"method": "r²SCAN", "program": "dft", "energy_above_hull_meV_per_atom": 0, "magnetic_order": "none"}, "notes_on_the_results": {"notes": ["The conductivity isn't settled, since at 600 K the calculated widths of its phonons are on average 14.4% of their frequencies, and we trust this perturbation theory only up to 8%. Without four-phonon scattering, whose calculated rates are unsure once they are so high, the mean width would be 9.1%. The fitted force constants give no imaginary phonon.", "The solution itself came to 0.74 W/(m K), as a mean over directions. That and the figures below may be far off, and count as no values. In our tests, crystals that were too anharmonic mostly came out at 0.4 to 0.9 times their measured conductivities, but CuI at 4 times. The force constants were fitted to the forces in 58 randomly displaced supercells, with Born charges found by perturbation theory with r²SCAN.", "By direction, the solution came to 0.62 W/(m K) along a, 0.99 along b and 0.61 along c.", "The heat capacity is 2.03 MJ/(m³ K). In displacements as large as classical thermal motion's, the cubic forces are 25% of the harmonic ones. The strongest bonds set that figure, which says little of a loosely held atom. Over all the modes, most of which carry little heat, the phonons' widths are on average 14.4% of their frequencies, and would be 9.1% without four-phonon scattering. Four-phonon collisions make 29% of the scattering of those that carry the heat.", "Half of the heat is carried by phonons below 36 cm⁻¹, and nine tenths below 503, in a spectrum that reaches 785 and whose widest gap runs from 412 to 455. Half is carried by free paths of over 1.4 nm, in modes that hold 4.5% of the heat capacity. Half is carried by phonons that are faster than 1.3 km/s, and half by those that live longer than 1.8 ps. These medians follow whichever modes still carry the heat, so more scattering can raise them.", "By frequency, in steps of 100 cm⁻¹ from zero, the shares of the heat are 64, 8, 7, 7, 3, 5 and 4%, with 2% above 700. By branch, counted from the lowest at each wavevector, the first 6 carry 16, 15, 8, 4, 3 and 2%, and the other 66 together 51%.", "These are the 8 modes with the largest shares of the heat on this mesh of 325 wavevectors, each with its number of equivalent wavevectors, its frequency, speed and lifetime, and their joint share: branch 2 at q = (1/5, 0, 0), ×2, 8 cm⁻¹, 1.5 km/s, 70 ps, 3.6%; branch 2 at q = (0, 1/13, 0), ×2, 11 cm⁻¹, 1.6 km/s, 36 ps, 2.9%; branch 1 at q = (1/5, 0, 1/5), ×4, 11 cm⁻¹, 1.2 km/s, 29 ps, 2.2%; branch 1 at q = (0, 0, 1/5), ×2, 8 cm⁻¹, 1.1 km/s, 50 ps, 2.2%; branch 3 at q = (1/5, 0, 0), ×2, 14 cm⁻¹, 2.1 km/s, 15 ps, 1.5%; branch 1 at q = (0, 1/13, 1/5), ×4, 13 cm⁻¹, 1.3 km/s, 16 ps, 1.5%; branch 1 at q = (1/5, 0, 0), ×2, 7 cm⁻¹, 1.3 km/s, 37 ps, 1.4%; branch 2 at q = (0, 0, 1/5), ×2, 9 cm⁻¹, 1.2 km/s, 26 ps, 1.3%. The modes nearest Γ also stand for the longer waves that the mesh misses, so their shares, and those of the lowest frequencies, depend on the mesh. The four-phonon rates are sampled at random, so the lifetime and share of a mode that is scattered mostly that way can be far off.", "It would be 25% higher without four-phonon scattering, the same with one isotope of each element, and 1% lower by relaxation times, which treat every collision as resisting the flow. Tunnelling between modes gives 52% of it, or 0.39 W/(m K), which is left out of the shares of the heat above. Our own correction for the longest sound waves, which phono3py's mesh samples poorly, gives 5% of the conductivity. In grains of 100 nm, whose walls scatter every phonon, it is 0.70 W/(m K), or 95% as much. That includes 0.39 W/(m K) of tunnelling, which was calculated again with the walls' scattering added to the modes' widths. Of the heat in those grains, tunnelling aside, half is carried below 48 cm⁻¹ and nine tenths below 511, and the lowest three branches carry 34%. With tunnelling, the conductivity within such a grain is 0.57 W/(m K) along a, 0.96 along b and 0.58 along c. Tunnelling isn't calculated again for the mean values without four-phonon scattering and with one isotope of each element, but is held at 0.39 W/(m K).", "By the fitted force constants, the lowest optical mode at Γ is 21 cm⁻¹, with 90% of its kinetic energy on Tl (47% on Tl2 and 42% on Tl1); and the lowest mode of the waves that double the cell, at q = (1/2, 0, 0), is 16 cm⁻¹, moving the atoms mostly along c, with 86% of its kinetic energy on Tl (44% on Tl1 and 42% on Tl2). Under 40 cm⁻¹ the fit can be off by tens of cm⁻¹, and can hide a weak instability. A mode can be low because its atoms are heavy, so these shares needn't show which atom is held most loosely.", "At 600 K its phonons are strongly damped. Heat then also shifts their frequencies, which is left out, and can change the value by a third or more.", "A separate calculation of its harmonic spectrum, by frozen waves, found no imaginary mode at its own wavevectors."]}, "run_times": {"this_property": ["Drawing of randomly displaced supercells: 2 s on 4 vCPUs (AMD EPYC).", "r²SCAN single point, 60 runs: from 16 s (120 atoms, 1 k-point) to 1.9 min (120 atoms, 2 k-points) on 4 vCPUs, summing to 44 min.", "r²SCAN single point, 2 runs (120 atoms, 4 k-points): 3 s each on one H100 GPU.", "r²SCAN DFPT permittivity and Born charges with their ground state (24 atoms, 40 k-points, further k-points of its own for the field's response): 2.5 min on 4 vCPUs (Intel Xeon 6975P-C).", "phono3py and FourPhonon, phonon Boltzmann transport with three-phonon scattering and randomly sampled four-phonon processes, after a fit of force constants to given forces (24 atoms, 325 three-phonon q-points): 5.0 min on 16 vCPUs (AMD EPYC).", "Together these used 4.5 vCPU-hours and 6 s of an H100."]}}